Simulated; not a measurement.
{"material": "amorphous SiO₂/largely crystalline HfO₂ with an oxide layer of 75% W and 25% Nb", "family": "dipole layers between amorphous silica and largely crystalline hafnia", "design": {"dopant": "W", "codopant": "Nb", "share": 25}, "added_cations_1e14_per_cm2": {"Nb": 1.81, "W": 5.44}, "method": "Learned potentials made this structure. NEP89 quenched the two films, and PET-MAD relaxed them, and then, with every mass set to 25 u, melted the middle of the stack at 5000 K, held it at 3200 K for 4.5 ps, cooled it to 1400 K in 9 ps and then to 100 K, and relaxed it. r²SCAN at 500 eV (PAW, Γ point, dipole correction) then relaxed it for up to 12 steps, towards 0.12 eV/Å. Atoms tagged 0 stayed where the potentials put them, and those tagged 2 moved as one body. The undoped stacks' and crystalline oxides' values were calculated beforehand in the DFT code, with the same PAW files. A threshold shift is the vacuum step of a blank, which is the same stack with a layer of HfO₂, less this stack's.", "check_against_measurements": "This method missed its check: for six elements, differences between mean shifts were 0.32 V off, where 0.25 was allowed and predicting no change gives 0.44. That supports a large change's direction, and not its size. The other quantities are unchecked. No measured shift was compared for Nb. No measured shift was compared for W.", "limits": "There is no silicon channel, gate metal or fixed charge, and the layer was put at the interface by hand. The potentials have no explicit long-range electrostatics. PET-MAD's energies favour large dipoles more than r²SCAN's do, so it probably exaggerates differences between layers. The slab's free faces can set its gap. The melt's height is fixed by an assumed volume for each oxide, which the added thickness mostly repeats.", "note": "This is one small glass. Its step scatters from glass to glass by 0.6 to 1.2 V, depending on the layer, so only the mean of many is a prediction. A state's shares are as the DFT code divides it among the atoms, and another division would give other shares.", "zero_of_the_shifts": "The blank only adds HfO₂ to HfO₂, which should shift nothing, yet its vacuum step lies 0.26 ± 0.05 V from that of the stack with no layer, for an unknown cause. So the zero of these shifts is unsure by about that much, and those from the blank were mostly more negative than the measured ones. This layer's mean shift is negative from the blank and positive from the stack with no layer, so the calculation doesn't show which way it moves a threshold.", "threshold_shift_of_all_cells_V": {"mean": -0.154, "standard_error": 0.077, "cells": 127, "mean_from_the_stack_with_no_layer": 0.11}, "r2SCAN": {"vacuum_step_hafnia_less_silica_eV": -0.981, "slab_gap_eV": 2.404, "highest_filled_state_shares": {"O": 0.94, "Si": 0.0, "Hf": 0.05, "W": 0.01, "Nb": 0.0}, "lowest_empty_state_shares": {"O": 0.38, "Si": 0.02, "Hf": 0.01, "W": 0.58, "Nb": 0.0}, "threshold_shift_V": -1.404, "largest_force_left_eV_per_angstrom": 0.103, "dopants": {"Nb": {"effective_coordination_number": 3.59, "oxygen_bond_angstrom": 1.829, "share_of_its_oxygens_on_Si": 0.62, "share_of_its_oxygens_on_Hf": 0.12}, "W": {"effective_coordination_number": 4.47, "oxygen_bond_angstrom": 1.828, "share_of_its_oxygens_on_Si": 0.16, "share_of_its_oxygens_on_Hf": 0.56}}, "Si_O_Si_bridges": 43, "oxygens_on_one_Si": 10, "O_O_bonds": 0}, "structure_from_the_learned_potentials": {"cell_angstrom": [10.5, 10.5, 31.0], "elements": "O Si Si Si O O O Si O O O Si Si O Si O Si Si Si O Si O O Si O O O Si Si O O O O O Si O O Si O O Si O O O O Si O O Si O O O O Si O Si O O O Si Si O O Si O O O O O O O O Hf O O Hf O O O O Hf O O Hf Hf O Hf O O O Hf O Hf O O O O O Hf O Hf O O O Hf O O Hf O O Hf Hf O O Hf O O O O Hf Hf O O O O Hf O Hf O O Hf O O O Hf O O O Hf O Hf O O Hf W O O O O O O O O O W O O O W O O O O O O O Nb Nb O O W O O W W", "tags": "1110001111100100011011100101100111000101100000110010101100000111001000012121221112122112221111122121211122121111212222112211112222121122222211211111111111111111111111111111111", "positions_angstrom": [[3.605, 2.899, 12.649], [3.835, 4.145, 11.664], [6.329, 7.441, 9.399], [1.159, 3.825, 6.187], [6.919, 7.622, 6.203], [6.469, 1.469, 6.424], [10.428, 4.007, 10.066], [0.079, 2.565, 10.804], [6.387, 6.669, 13.136], [8.094, 10.458, 11.208], [3.635, 10.492, 11.305], [8.874, 3.632, 6.512], [10.361, 4.846, 8.688], [4.577, 1.147, 14.329], [3.841, 4.795, 5.991], [1.033, 4.197, 7.774], [7.846, 0.888, 7.102], [7.317, 0.969, 10.192], [4.634, 10.0, 10.127], [4.77, 3.497, 5.592], [8.102, 3.044, 12.117], [1.131, 10.104, 10.959], [0.996, 7.021, 12.976], [8.081, 8.376, 7.086], [1.217, 0.791, 8.424], [9.704, 2.732, 12.161], [1.856, 8.238, 7.604], [8.06, 9.444, 12.437], [0.377, 0.028, 9.568], [8.982, 2.022, 6.806], [10.392, 9.069, 9.056], [7.516, 2.489, 10.696], [6.788, 6.374, 10.506], [7.88, 4.646, 12.154], [2.26, 1.358, 7.321], [3.602, 4.779, 7.59], [3.718, 9.927, 8.814], [2.179, 0.638, 11.639], [2.317, 4.683, 5.398], [9.929, 1.3, 9.984], [3.213, 1.898, 13.88], [7.567, 8.204, 8.646], [1.594, 2.268, 6.172], [10.159, 4.002, 5.561], [4.715, 6.122, 5.669], [6.066, 3.047, 6.475], [5.294, 4.715, 11.973], [5.737, 0.657, 10.16], [0.318, 7.854, 8.08], [0.245, 6.421, 8.854], [2.702, 5.284, 11.965], [8.157, 9.908, 6.545], [2.174, 6.99, 16.965], [4.162, 3.597, 8.532], [1.628, 2.105, 11.061], [6.613, 5.612, 11.927], [7.372, 3.883, 5.951], [3.384, 2.216, 8.133], [7.768, 0.681, 8.687], [3.17, 9.232, 7.438], [5.41, 7.195, 6.679], [3.869, 3.843, 10.081], [5.387, 8.535, 10.204], [2.537, 6.433, 13.084], [5.585, 6.609, 8.194], [2.811, 0.039, 6.545], [2.178, 0.792, 13.241], [9.612, 7.793, 6.959], [8.996, 4.578, 7.835], [4.389, 8.449, 6.747], [5.712, 3.369, 8.047], [7.35, 2.257, 13.297], [4.21, 0.082, 25.173], [0.367, 8.743, 18.173], [5.682, 0.083, 23.788], [0.733, 8.79, 20.251], [2.917, 8.839, 25.545], [8.202, 7.081, 23.594], [4.561, 6.042, 20.168], [6.858, 1.84, 21.965], [8.505, 1.575, 17.763], [8.205, 3.582, 23.595], [1.202, 0.099, 16.01], [4.21, 3.582, 25.176], [6.794, 5.335, 24.079], [4.36, 8.768, 21.504], [7.959, 5.394, 18.632], [5.677, 7.083, 23.786], [0.111, 1.832, 25.596], [0.11, 8.833, 25.598], [3.407, 0.04, 21.442], [7.717, 7.118, 19.502], [7.8, 3.592, 21.485], [6.629, 4.201, 19.854], [1.971, 5.328, 21.878], [2.956, 0.083, 23.587], [5.358, 8.831, 25.601], [7.322, 8.905, 21.822], [9.462, 3.582, 25.176], [9.087, 4.974, 20.626], [1.543, 5.337, 24.074], [9.189, 2.132, 21.088], [1.575, 1.74, 21.968], [0.546, 5.399, 15.532], [1.547, 1.834, 24.072], [0.426, 7.085, 23.783], [1.84, 8.756, 21.955], [6.797, 1.832, 24.081], [9.829, 10.185, 20.71], [1.061, 3.505, 20.189], [3.269, 7.18, 21.455], [8.096, 7.074, 21.405], [5.682, 3.583, 23.789], [3.67, 3.675, 19.719], [1.546, 8.835, 24.071], [0.431, 0.084, 23.782], [0.108, 5.334, 25.598], [5.355, 5.334, 25.602], [8.845, 3.496, 18.23], [0.405, 1.533, 20.274], [9.46, 7.083, 25.175], [8.208, 0.076, 23.595], [1.922, 7.076, 19.911], [0.061, 1.35, 18.248], [2.938, 1.524, 17.864], [7.926, 0.281, 21.19], [2.954, 3.585, 23.592], [9.465, 0.08, 25.175], [8.168, 5.335, 25.549], [8.171, 1.835, 25.55], [1.407, 2.06, 16.713], [2.914, 5.338, 25.545], [3.544, 7.676, 12.844], [3.844, 4.943, 17.336], [6.795, 8.833, 24.079], [2.95, 7.092, 23.589], [0.429, 3.585, 23.783], [2.918, 1.835, 25.544], [4.207, 7.084, 25.174], [5.358, 1.832, 25.601], [0.53, 5.493, 20.233], [8.786, 8.008, 11.948], [8.168, 8.832, 25.552], [2.787, 3.321, 21.478], [5.008, 4.735, 18.983], [7.567, 0.746, 19.272], [7.39, 1.852, 16.187], [10.199, 5.657, 18.33], [1.89, 0.012, 20.042], [1.473, 4.058, 17.338], [2.942, 5.79, 14.541], [5.535, 3.728, 15.042], [5.152, 8.149, 15.29], [5.472, 2.841, 18.123], [4.681, 1.223, 18.231], [4.694, 0.24, 19.723], [6.998, 5.432, 22.048], [10.047, 2.822, 16.062], [0.011, 9.409, 16.574], [8.906, 6.406, 14.065], [10.082, 7.268, 21.029], [6.126, 5.621, 17.834], [10.492, 8.132, 15.298], [4.095, 1.877, 21.696], [6.529, 9.449, 12.961], [8.958, 10.193, 16.715], [6.176, 2.157, 14.815], [5.28, 8.117, 13.601], [2.46, 2.624, 15.107], [5.308, 0.315, 16.918], [9.837, 7.68, 13.503], [9.09, 9.508, 13.724], [8.438, 5.369, 16.506], [2.446, 5.454, 16.323], [9.983, 4.541, 16.739]]}, "structure_after_r2SCAN": {"cell_angstrom": [10.5, 10.5, 31.0], "elements": "O Si Si Si O O O Si O O O Si Si O Si O Si Si Si O Si O O Si O O O Si Si O O O O O Si O O Si O O Si O O O O Si O O Si O O O O Si O Si O O O Si Si O O Si O O O O O O O O Hf O O Hf O O O O Hf O O Hf Hf O Hf O O O Hf O Hf O O O O O Hf O Hf O O O Hf O O Hf O O Hf Hf O O Hf O O O O Hf Hf O O O O Hf O Hf O O Hf O O O Hf O O O Hf O Hf O O Hf W O O O O O O O O O W O O O W O O O O O O O Nb Nb O O W O O W W", "tags": "1110001111100100011011100101100111000101100000110010101100000111001000012121221112122112221111122121211122121111212222112211112222121122222211211111111111111111111111111111111", "positions_angstrom": [[3.598, 3.019, 12.643], [3.924, 4.236, 11.655], [6.335, 7.443, 9.398], [1.159, 3.825, 6.187], [6.919, 7.622, 6.203], [6.469, 1.469, 6.424], [10.432, 4.001, 10.062], [0.101, 2.558, 10.797], [6.507, 6.615, 13.151], [8.102, 10.447, 11.201], [3.655, 10.507, 11.303], [8.874, 3.632, 6.512], [10.361, 4.846, 8.688], [4.618, 1.356, 14.409], [3.841, 4.795, 5.991], [1.033, 4.197, 7.774], [7.846, 0.888, 7.102], [7.328, 0.966, 10.197], [4.641, 9.997, 10.126], [4.77, 3.497, 5.592], [8.155, 3.051, 12.125], [1.158, 10.123, 10.979], [1.166, 7.161, 13.067], [8.081, 8.376, 7.086], [1.217, 0.791, 8.424], [9.748, 2.703, 12.169], [1.856, 8.238, 7.604], [8.188, 9.51, 12.484], [0.395, 0.023, 9.58], [8.982, 2.022, 6.806], [10.392, 9.069, 9.056], [7.54, 2.478, 10.721], [6.858, 6.406, 10.503], [8.012, 4.664, 12.114], [2.26, 1.358, 7.321], [3.602, 4.779, 7.59], [3.718, 9.927, 8.814], [2.213, 0.67, 11.649], [2.317, 4.683, 5.398], [9.943, 1.293, 9.988], [3.241, 2.029, 13.891], [7.567, 8.204, 8.646], [1.594, 2.268, 6.172], [10.159, 4.002, 5.561], [4.715, 6.122, 5.669], [6.066, 3.047, 6.475], [5.444, 4.656, 11.9], [5.748, 0.652, 10.157], [0.318, 7.854, 8.08], [0.245, 6.421, 8.854], [2.913, 5.476, 11.996], [8.157, 9.908, 6.545], [2.328, 7.262, 17.018], [4.162, 3.597, 8.532], [1.655, 2.118, 11.045], [6.727, 5.607, 11.906], [7.372, 3.883, 5.951], [3.384, 2.216, 8.133], [7.768, 0.681, 8.687], [3.17, 9.232, 7.438], [5.41, 7.195, 6.679], [3.862, 3.896, 10.075], [5.389, 8.531, 10.198], [2.71, 6.58, 13.158], [5.585, 6.609, 8.194], [2.811, 0.039, 6.545], [2.256, 0.871, 13.249], [9.612, 7.793, 6.959], [8.996, 4.578, 7.835], [4.389, 8.449, 6.747], [5.712, 3.369, 8.047], [7.386, 2.33, 13.334], [4.382, 0.488, 25.298], [0.454, 9.051, 18.282], [5.854, 0.489, 23.913], [0.894, 9.201, 20.361], [3.089, 9.245, 25.67], [8.374, 7.487, 23.719], [4.592, 6.262, 20.287], [7.031, 2.239, 22.086], [8.642, 1.933, 17.822], [8.377, 3.988, 23.72], [1.325, 0.324, 16.134], [4.382, 3.988, 25.301], [6.966, 5.741, 24.204], [4.504, 9.146, 21.585], [8.087, 5.758, 18.767], [5.849, 7.489, 23.911], [0.283, 2.238, 25.721], [0.282, 9.24, 25.723], [3.561, 0.436, 21.572], [7.875, 7.476, 19.622], [7.966, 3.987, 21.624], [6.765, 4.546, 19.993], [2.116, 5.726, 22.001], [3.128, 0.489, 23.712], [5.53, 9.237, 25.726], [7.505, 9.31, 21.939], [9.634, 3.988, 25.301], [9.247, 5.361, 20.746], [1.715, 5.743, 24.199], [9.366, 2.533, 21.23], [1.736, 2.151, 22.075], [0.68, 5.673, 15.643], [1.719, 2.24, 24.198], [0.598, 7.492, 23.908], [1.995, 9.158, 22.069], [6.969, 2.238, 24.206], [10.004, 10.591, 20.832], [1.258, 3.914, 20.286], [3.402, 7.568, 21.579], [8.261, 7.477, 21.53], [5.854, 3.989, 23.914], [3.913, 3.797, 19.802], [1.718, 9.241, 24.196], [0.603, 0.49, 23.907], [0.28, 5.74, 25.723], [5.527, 5.74, 25.727], [8.977, 3.847, 18.35], [0.564, 1.945, 20.375], [9.632, 7.489, 25.3], [8.38, 0.482, 23.72], [2.066, 7.475, 20.025], [0.196, 1.701, 18.354], [3.09, 1.872, 17.865], [8.106, 0.688, 21.3], [3.126, 3.991, 23.716], [9.636, 0.486, 25.3], [8.34, 5.741, 25.674], [8.343, 2.241, 25.675], [1.499, 2.329, 16.772], [3.086, 5.745, 25.67], [3.727, 7.821, 12.982], [3.975, 5.208, 17.44], [6.967, 9.239, 24.204], [3.122, 7.498, 23.714], [0.601, 3.991, 23.908], [3.09, 2.242, 25.669], [4.379, 7.491, 25.299], [5.53, 2.238, 25.726], [0.685, 5.895, 20.357], [8.935, 8.074, 12.041], [8.34, 9.238, 25.677], [2.967, 3.709, 21.598], [5.145, 5.008, 19.086], [7.763, 1.129, 19.377], [7.515, 2.188, 16.245], [10.377, 5.973, 18.438], [2.05, 0.416, 20.15], [1.609, 4.309, 17.417], [3.066, 5.911, 14.614], [5.647, 3.943, 15.004], [5.434, 8.057, 15.436], [5.713, 3.187, 18.15], [4.817, 1.62, 18.327], [4.841, 0.718, 19.866], [7.158, 5.838, 22.166], [10.127, 3.134, 16.183], [0.102, 9.662, 16.661], [9.072, 6.536, 14.154], [10.237, 7.679, 21.145], [6.252, 5.938, 17.967], [10.557, 8.358, 15.388], [4.244, 2.261, 21.915], [6.688, 9.448, 13.088], [9.092, 10.524, 16.781], [6.248, 2.35, 14.888], [5.498, 8.084, 13.741], [2.449, 2.777, 15.08], [5.48, 0.655, 17.068], [10.001, 7.814, 13.596], [9.262, 9.676, 13.715], [8.586, 5.739, 16.628], [2.571, 5.703, 16.416], [10.098, 4.863, 16.87]]}, "run_times": ["melt and quench of 2 cells with the learned potential PET-MAD, 64 runs (175 atoms): 2,221 to 6,387 s each on 4 vCPUs (AMD EPYC, Intel Xeon).", "r²SCAN relaxation, 128 runs (175 atoms): 112 to 1,471 s each on 16 vCPUs (AMD EPYC, Intel Xeon).", "HSE06 single point, 4 runs (175 atoms): 628 to 1,194 s each on 16 vCPUs (AMD EPYC, Intel Xeon)."]}